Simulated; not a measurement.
{"formula": "NdAg2Ge2", "space_group": "I4/mmm", "property": "orbital make-up of the electronic states", "method": {"name": "r²SCAN, with Löwdin's projections of the states", "program": "our DFT code", "known_error": "In our tests on 61 crystals, our DFT code and VASP agreed within 0.05 eV on a centre and 1 point on a share nine times in ten, but another choice of orbitals often changes a share by 10 to 60% of itself, and typically moves a centre by 0.1 eV, or by 0.3 for an early metal's d and 0.7 for a metal's p."}, "notes": ["Our DFT code projects the states on free atoms' orbitals, made orthogonal by Löwdin's method, and our own script averages over energy, so counts and shares are approximate.", "A shell's centre is the mean energy of the middle 80% of its filled states, over all its element's atoms, and its marks are the means around their 10% and 90% points. Its count includes its share of the bonds, so a formally empty shell has one too.", "Energies are from the Fermi level, and states are counted down to −12 eV, or −17 for Nd 5d, Ge 4s and Ge 4p. A shell may have gaps between its marks, so its centre is a mean and needn't be a level. Weight in a distant band can pull a mark far out, and the centre too.", "Densities of states are of both spins, and are converged to about 5%, except beside narrow peaks and in dips. Those at the Fermi level are averaged over about 0.1 eV, so beside a steep edge they take in its tail.", "The rest of the states lies in shells that aren't named, such as most elements' outer s, or in no orbital, as between the atoms. Most metals' empty p shells aren't projected on, so their neighbours' counts and shares take in part of that weight.", "The d shell of Nd is wide enough to take in part of the neighbours' states, so its weight in the filled states and at the Fermi level can be too high.", "The remaining notes are on the crystal's structure and ground state.", "Nd is calculated as trivalent, with its 4f electrons held in the core, so their moment and levels are left out. Its PAW file is pslibrary's, regenerated with an added f projector that was set by agreement with VASP."], "values": {"filled_shells": {"Nd 5d": {"electrons_per_atom": 2.2, "centre_eV": -2.52, "lower_mark_eV": -7.7, "upper_mark_eV": -0.5}, "Ag 4d": {"electrons_per_atom": 9.8, "centre_eV": -5.43, "lower_mark_eV": -6.3, "upper_mark_eV": -4.1}, "Ge 4s": {"electrons_per_atom": 1.4, "centre_eV": -9.15, "lower_mark_eV": -10.9, "upper_mark_eV": -3.3}, "Ge 4p": {"electrons_per_atom": 3.2, "centre_eV": -3.26, "lower_mark_eV": -6.8, "upper_mark_eV": -1.0}}, "states_at_the_fermi_level_per_eV_per_atom": 0.21, "mean_states_per_eV_per_atom_in_ranges_from_the_fermi_level": {"−1.5 to 0 eV": 0.34, "−0.3 to 0 eV": 0.25, "0 to 0.3 eV": 0.2, "0 to 1.5 eV": 0.32}, "shares_at_the_fermi_level_percent": {"Ge 4p": 41, "Nd 5d": 39, "Ag 4d": 9, "Ge 4s": 4, "the rest": 8}, "states_at_the_fermi_level_per_eV_per_atom_of_its_element": {"Nd 5d": 0.4, "Ag 4d": 0.044, "Ge 4s": 0.02, "Ge 4p": 0.21}}, "structure": {"cell": {"a": 4.285, "c": 11.049}, "sites": [["Nd", "2a", 0, 0, 0], ["Ag", "4d", 0, 0.5, 0.25], ["Ge", "4e", 0, 0, 0.39]], "relaxed_in": "r²SCAN", "starting_structure": "a calculated one from the Materials Project"}, "ground_state": {"method": "r²SCAN", "program": "our DFT code", "energy_above_hull_meV_per_atom": 0, "magnetic_order_without_4f_moments": "none"}, "notes_on_the_results": {"notes": ["Within 1.5 eV of the Fermi level the density of states, per eV and atom and averaged over about 0.1 eV, is highest (0.68) at the lower end of that range. Within 1.5 eV of the Fermi level it is lowest (0.19) at +0.30 eV."]}, "run_times": {"this_property": ["Our DFT code, r²SCAN single point with density of states (5 atoms, 9×9×9 k-mesh, 17×17×17 k-mesh for the density of states): 39 s on 4 vCPUs (AMD EPYC)."]}}